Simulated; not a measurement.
{"formula": "Au5Al2Bi", "space_group": "Immm", "property": "orbital make-up of the electronic states", "method": {"name": "r²SCAN, with Löwdin's projections of the states", "program": "our DFT code", "known_error": "In our tests on 61 crystals, our DFT code and VASP agreed within 0.05 eV on a centre and 1 point on a share nine times in ten, but another choice of orbitals often changes a share by 10 to 60% of itself, and typically moves a centre by 0.1 eV, or by 0.3 for an early metal's d and 0.7 for a metal's p."}, "notes": ["Our DFT code projects the states on free atoms' orbitals, made orthogonal by Löwdin's method, and our own script averages over energy, so counts and shares are approximate.", "A shell's centre is the mean energy of the middle 80% of its filled states, over all its element's atoms, and its marks are the means around their 10% and 90% points. Its count includes its share of the bonds, so a formally empty shell has one too.", "Energies are from the Fermi level, and states are counted down to −12 eV, or −17 for Al 3p, Bi 6s and Bi 6p. A shell may have gaps between its marks, so its centre is a mean and needn't be a level. Weight in a distant band can pull a mark far out, and the centre too.", "Densities of states are of both spins, and are converged to about 5%, except beside narrow peaks and in dips. Those at the Fermi level are averaged over about 0.1 eV, so beside a steep edge they take in its tail.", "The rest of the states lies in shells that aren't named, such as most elements' outer s, or in no orbital, as between the atoms. Most metals' empty p shells aren't projected on, so their neighbours' counts and shares take in part of that weight.", "These states are calculated without spin–orbit coupling, which would split Au 5d and Bi 6p."], "values": {"filled_shells": {"Au 5d": {"electrons_per_atom": 9.7, "centre_eV": -5.01, "lower_mark_eV": -6.5, "upper_mark_eV": -3.5}, "Al 3p": {"electrons_per_atom": 2.3, "centre_eV": -4.2, "lower_mark_eV": -7.5, "upper_mark_eV": -0.6}, "Bi 6s": {"electrons_per_atom": 1.9, "centre_eV": -11.04, "lower_mark_eV": -12.4, "upper_mark_eV": -3.7}, "Bi 6p": {"electrons_per_atom": 3.4, "centre_eV": -3.53, "lower_mark_eV": -6.9, "upper_mark_eV": -0.5}}, "states_at_the_fermi_level_per_eV_per_atom": 0.34, "mean_states_per_eV_per_atom_in_ranges_from_the_fermi_level": {"−1.5 to 0 eV": 0.33, "−0.3 to 0 eV": 0.34, "0 to 0.3 eV": 0.3, "0 to 1.5 eV": 0.31}, "shares_at_the_fermi_level_percent": {"Bi 6p": 28, "Al 3p": 27, "Au 5d": 17, "Bi 6s": 1, "the rest": 27}, "states_at_the_fermi_level_per_eV_per_atom_of_its_element": {"Au 5d": 0.092, "Al 3p": 0.36, "Bi 6s": 0.03, "Bi 6p": 0.76}}, "structure": {"cell": {"a": 4.05, "b": 5.792, "c": 13.434}, "sites": [["Au", "2a", 0, 0, 0], ["Au", "8l", 0, 0.2532, 0.3613], ["Al", "4i", 0, 0, 0.2058], ["Bi", "2d", 0.5, 0, 0.5]], "relaxed_in": "r²SCAN", "starting_structure": "a calculated one from the Alexandria database"}, "ground_state": {"method": "r²SCAN", "program": "our DFT code", "energy_above_hull_meV_per_atom": 66, "magnetic_order": "none"}, "notes_on_the_results": {"notes": ["Within 1.5 eV of the Fermi level the density of states, per eV and atom and averaged over about 0.1 eV, is highest (0.42) at the lower end of that range. Within 1.5 eV of the Fermi level it is lowest (0.28) at −1.20 eV.", "The remaining notes are on the crystal's structure and ground state.", "The crystal's relaxation began in space group C2/m with 8 atoms in the primitive cell, and ended within 0.03 Å of the higher symmetry of space group Immm."]}, "run_times": {"this_property": ["Our DFT code, r²SCAN single point with density of states (8 atoms, 441 k-points, 2,873-point k-mesh for the density of states): 37 s on 16 vCPUs (AMD EPYC)."]}}